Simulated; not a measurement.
{"material": "amorphous Si₇₀Y₂₅Al₅ oxynitride with 26% N", "family": "silicate, aluminate and oxynitride glasses", "design": {"Al": 5, "Mg": 0, "Sr": 0, "La": 0, "Y": 25, "Sc": 0, "Ta": 0, "Ti": 0, "nitrogen": 26}, "nominal_atomic_percent": {"Si": 26.54, "Y": 9.48, "Al": 1.9, "O": 45.94, "N": 16.14}, "method": "A learned potential (a NEP fitted to r²SCAN) cooled 16 melts of about 400 atoms from 4028 K at 7 K/ps in LAMMPS. Anions were kept from pairing in the melts, and any percentage of N in the name is of the anions. The densities and neighbours are the potential's, at 300 K, over the 16 that stayed amorphous. The mean coordination counts the anions around a cation, which lie within 2.4 Å of Al, 2.1 Å of Si and 3 Å of Y, or 0.1 Å more for nitrogen. The neighbours are counted in the same way. The rest are means over small cells, which the potential quenched faster. r²SCAN in the DFT code relaxed the atoms without spin, in a cell whose volume the potential had set, and HSE06 was run on the result. A gap lies between a cell's highest filled and lowest empty levels at Γ, so tail and defect states count. The formation energy is from the elements' crystals and O₂ and N₂ molecules, with no correction. The quench is many orders of magnitude faster than any real melt's, and the glass has no hydrogen or pores, so a deposited film may be denser or lighter. This composition may crystallise, unmix or lose nitrogen when it is really melted.", "check_against_measurements": {"summary": "This method's density was compared with 56 measurements on bulk silicate, aluminate and oxynitride glasses, of which 23 were new after the potential's last refit. It was 4% low on average and 11% low at worst, in the only glass with Ta, and a change between two glasses was off by 3.7% (root mean square). Only one glass had Ti, and every one with nitrogen also had Mg, Sr, Sc, Y or La. The number density is the same quantity over the known mean mass, so it has the same errors. No deposited film was compared, and nor was any gap, formation energy or coordination number.", "properties": {"density": {"bar": "met", "least_change_taken_as_resolved": "8%"}, "number density": {"bar": "met", "least_change_taken_as_resolved": "8%"}}}, "density_g_per_cm3": {"mean": 3.319, "standard_error": 0.01}, "atoms_per_nm3": {"mean": 76.827, "standard_error": 0.245}, "mean_coordination": {"mean": 4.633, "standard_error": 0.005}, "formation_energy_ev_per_atom": {"mean": -2.602, "standard_error": 0.011}, "r2scan_gap_ev": {"mean": 3.804, "standard_error": 0.1}, "hse06_gap_ev": {"mean": 4.731, "standard_error": 0.108}, "each_glass_density_g_per_cm3": [3.332, 3.296, 3.249, 3.348, 3.356, 3.294, 3.319, 3.302, 3.34, 3.335, 3.227, 3.385, 3.345, 3.365, 3.319, 3.284], "neighbours": {"Al": {"O": {"number": 3.14, "distance_angstrom": 1.816}, "N": {"number": 1.116, "distance_angstrom": 1.895}}, "Si": {"O": {"number": 2.56, "distance_angstrom": 1.647}, "N": {"number": 1.447, "distance_angstrom": 1.722}}, "Y": {"O": {"number": 5.158, "distance_angstrom": 2.386}, "N": {"number": 1.301, "distance_angstrom": 2.495}}}, "small_cells": {"asked": 6, "relaxed": 6, "with_hse06": 6, "whose_relaxation_ended_early": 0, "with_crystalline_order": 0}, "run_times": ["a learned potential's quench at 7 K/ps in LAMMPS, 4 melts to a run, 4 runs (398 to 401 atoms): 5,763 to 5,830 s each on 4 vCPUs (AMD EPYC).", "a learned potential's quench of 6 small cells in LAMMPS (79 atoms): 342 s on 4 vCPUs (AMD EPYC).", "r²SCAN relaxation, 6 runs (79 to 82 atoms): 29 to 80 s each on 16 vCPUs (AMD EPYC, Intel Xeon).", "r²SCAN single point, 6 runs (79 to 82 atoms): 6 to 14 s each on 16 vCPUs (AMD EPYC, Intel Xeon).", "HSE06 single point, 6 runs (79 to 82 atoms): 12 to 39 s each on 16 vCPUs (AMD EPYC, Intel Xeon)."]}